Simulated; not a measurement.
{"formula": "BaSr2O3", "space_group": "Immm", "property": "surface energy and band edges", "of": {"face": "(1 0 3)", "termination": "BaSr2O3, with BaSr2O3 at 2.64 Å beneath it as cut"}, "method": {"name": "r²SCAN on a slab, with HSE06 for the band edges that are marked so", "program": "dft", "known_error": "In our tests on ten faces, ionisation energies were on average 0.4 eV off in HSE06 and 0.8 in r²SCAN, and up to 1.1 and 1.7 too low (MgO), and seven faces' affinities 0.3 and 0.4 eV off on average, and up to 0.9 and 1.2; the surface energy is untested."}, "notes": ["The cut breaks 9.5 Sr–O (2.54 to 2.66 Å) and 4.8 Ba–O (2.74 Å) bonds per nm², for the two new faces together.", "The slab is bare and stoichiometric. A learned potential (PET-OMat) chose its cut and starting positions, from which r²SCAN relaxed it, with its middle held. A reconstruction may have been missed.", "The remaining notes are on the crystal's structure and ground state.", "The gap in r²SCAN is typically 20 to 30% too narrow, by our tests."], "values": {"surface_energy_J_per_m2": 0.52, "ionisation_energy_eV": 3.42, "electron_affinity_eV": 0.48, "ionisation_energy_hse06_eV": 4.04, "electron_affinity_hse06_eV": 0.12, "tensile_surface_stress_averaged_over_directions_N_per_m": 1.7, "outer_atoms_move_out_from_slab_middle_A": {"O": -0.11, "Sr": -0.1, "Ba": 0.13}}, "structure": {"cell": {"a": 3.726, "b": 5.301, "c": 11.267}, "sites": [["Ba", "2a", 0, 0, 0], ["Sr", "4i", 0, 0, 0.3316], ["O", "2d", 0.5, 0, 0.5], ["O", "4j", 0.5, 0, 0.1783]], "relaxed_in": "r²SCAN", "starting_structure": "a calculated one from the Alexandria database", "slab": {"atoms": 42, "thickness_A": 18.5, "surface_cell": {"a": 5.3, "b": 8.37, "gamma": 108.5}}}, "ground_state": {"method": "r²SCAN", "program": "dft", "energy_above_hull_meV_per_atom": 25, "magnetic_order": "none"}, "run_times": {"this_property": ["The learned potential PET-OMat, first guess at the structure, which DFT may not use (6 atoms): 13 s on 4 vCPUs (AMD EPYC).", "The learned potential PET-OMat, screening and relaxations of candidate slabs, 3 runs (at most 128 atoms): from 28 s (1 face) to 3.0 min (14 faces) on 16 vCPUs (AMD EPYC), summing to 4.2 min.", "r²SCAN relaxation in a fixed cell, 6 runs (cell with vacuum): from 13 s (30 atoms, 10 k-points, 4 steps) to 27 s (42 atoms, 8 k-points, 4 steps) on 16 vCPUs (AMD EPYC), summing to 2.0 min.", "r²SCAN single point, 8 runs: from 6 s (6 atoms, 160 k-points) to 53 s (42 atoms, 12 k-points, cell with vacuum) on 4 vCPUs (AMD EPYC), summing to 3.2 min.", "r²SCAN single point, 4 runs (cell with vacuum): from 15 s (30 atoms, 16 k-points) to 25 s (42 atoms, 16 k-points) on 16 vCPUs (AMD EPYC), summing to 73 s.", "r²SCAN single point with band energies, 3 runs (cell with vacuum): from 39 s (42 atoms, 12 k-points, bands at 21 k-points) to 46 s (48 atoms, 12 k-points, bands at 22 k-points) on 16 vCPUs (AMD EPYC), summing to 2.1 min.", "r²SCAN single point with band energies (6 atoms, 72 k-points, bands at 1 k-point): 7 s on 4 vCPUs (AMD EPYC).", "HSE06 single point with band energies (6 atoms, 72 k-points, bands at 1 k-point): 9 s on 16 vCPUs (AMD EPYC).", "HSE06 single point, 3 runs (cell with vacuum): from 39 s (30 atoms, 9 k-points) to 45 s (30 atoms, 8 k-points) on 16 vCPUs (AMD EPYC), summing to 2.1 min.", "Together these used 3.4 vCPU-hours.", "These runs were for 3 cuts of its faces together."]}}